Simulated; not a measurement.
{"material": "AlN/Al₀.₄₃₇₅Ga₀.₅₆₂₅N on AlN(10−10)", "family": "junctions of wurtzite nitrides and oxides", "design": {"substrate": "AlN", "face": "10-10", "first": "AlN", "second": "Al0.4375Ga0.5625N"}, "junction": "AlN/Al₀.₄₃₇₅Ga₀.₅₆₂₅N on AlN(10−10)", "substrate": "AlN", "face": "10-10", "method": "VASP. Each layer is strained to the substrate's lattice and relaxed in r²SCAN+rVV10. Its band edges are HSE06's, plus the shift that spin–orbit coupling gives the valence edge in r²SCAN. A superlattice of the two, relaxed in r²SCAN, lines them up. An alloy's conduction edge is the centre of its lowest unfolded valley.", "check_against_measurements": {"summary": "Against ten measured wurtzite junctions, all with GaN or ZnO as one side, changes in the barrier for holes were worse than predicting none. That comes from ScAlN on GaN, which missed a second-hand value (Jin et al., 2020, as quoted by Lonergan et al., 2026) by 0.79 eV. Our DFT code gives the same barrier within 0.01, and the cause is unchecked. Scandium was left out of these rules after that was seen. The other nine missed by 0.07 on average, where their measured barriers average only 0.11 and none is over 0.25, so they miss the bar too. Of four barriers for electrons, two came out at about half the measured value, and one at over twice it. Larger barriers are unchecked, and the gaps weren't scored.", "properties": {"barrier for electrons": {"bar": "missed, with only four measured junctions against the six needed, which were 0.18 eV off on barriers that average 0.33", "least_change_taken_as_resolved": "0.35 eV"}, "barrier for holes": {"bar": "missed, with an error in a change of 0.25 eV, or 0.09 without one junction with scandium, where predicting no change has 0.17 and the bar is half of that", "least_change_taken_as_resolved": "0.35 eV"}}, "failed": {"barrier for holes, counting one junction with scandium, which was then left out of the family": "an error in a change of 0.25 eV, against a bar of 0.09 and 0.17 for predicting no change"}}, "limits": "The atoms are at rest and the interfaces abrupt. Each layer is taken as coherent and uniform, whether or not it could be grown so. This method's gaps are mostly too small, by up to about 0.3 eV in cubic III–V compounds, 0.5 in cubic II–VI ones and 0.9 in ZnO, so it can close a narrow gap that is really open. An alloy's small cell can split its top valence bands without any strain, which lifts its valence edge. The small cell also mixes the valleys, so the conduction edge can lie 0.3 eV above the cell's lowest level, and is then uncertain by about 0.1.", "definition": "A barrier is the step in energy that a carrier meets in passing from the first layer into the second, as the mean of the superlattice's two interfaces. For electrons it is the second layer's conduction edge less the first's, and for holes the first layer's valence edge less the second's.", "barriers_eV": {"HSE06": {"electrons": -0.783, "holes": -0.524}, "HSE06 with spin–orbit coupling": {"electrons": -0.783, "holes": -0.524}}, "alignment_as_calculated": "of type I, with both carriers in the second layer", "first_layer": {"material": "AlN", "cell": "four atoms", "unstrained_a_by_Vegards_law_A": 3.102, "mean_strain_in_plane_percent": 0.0, "strain_along_growth_axis_percent": 0.01, "mean_tensile_stress_in_plane_GPa": 0.0, "mean_bond_lengths_A": {"Al–N": 1.888}, "band_gap_eV": {"HSE06": 5.636, "HSE06 with spin–orbit coupling": 5.635}, "HSE06_valleys_above_conduction_edge_eV": {"Γ": [0.0], "U": [0.67, 0.67, 0.67], "K": [0.71], "M": [1.55, 1.55, 1.55]}, "r2SCAN_splitting_of_top_two_valence_bands_eV": 0.223, "structure_before_relaxing": {"cell_A": [[4.97, 0.0, 0.0], [0.0, 3.102, 0.0], [0.0, -1.551, 2.686]], "symbols": ["Al", "N", "Al", "N"], "positions_A": [[1.242, -0.0, 1.791], [3.106, -0.0, 1.791], [3.728, 1.551, 0.895], [0.621, 1.551, 0.895]]}, "structure_after_relaxing": {"cell_A": [[4.97, 0.0, 0.0], [0.0, 3.102, 0.0], [0.0, -1.551, 2.687]], "symbols": ["Al", "N", "Al", "N"], "positions_A": [[1.226, 0.0, 1.791], [3.123, -0.0, 1.791], [3.711, 1.551, 0.895], [0.638, 1.551, 0.896]]}}, "second_layer": {"material": "Al0.4375Ga0.5625N", "cell": "one special quasirandom structure of 32 atoms", "unstrained_a_by_Vegards_law_A": 3.147, "mean_strain_in_plane_percent": -1.88, "strain_along_growth_axis_percent": 1.2, "mean_tensile_stress_in_plane_GPa": -8.5, "mean_bond_lengths_A": {"Al–N": 1.877, "Ga–N": 1.928}, "band_gap_eV": {"HSE06": 4.329, "HSE06 with spin–orbit coupling": 4.329}, "HSE06_valleys_above_conduction_edge_eV": {"Γ": [0.0], "U": [1.47, 1.58, 1.46], "M": [1.98, 2.37, 1.95], "K": [2.05]}, "r2SCAN_splitting_of_top_two_valence_bands_by_strain_and_the_cells_low_symmetry_eV": 0.091, "structure_before_relaxing": {"cell_A": [[9.94, 0.0, 0.0], [0.0, 6.204, 0.0], [0.0, -3.102, 5.513]], "symbols": ["Al", "N", "Al", "N", "Al", "N", "Al", "N", "Ga", "N", "Ga", "N", "Ga", "N", "Al", "N", "Ga", "N", "Ga", "N", "Ga", "N", "Ga", "N", "Al", "N", "Ga", "N", "Ga", "N", "Al", "N"], "positions_A": [[1.242, -0.0, 1.838], [3.106, -0.0, 1.838], [3.728, 1.551, 0.919], [0.621, 1.551, 0.919], [1.242, -1.551, 4.594], [3.106, -1.551, 4.594], [3.728, -0.0, 3.676], [0.621, -0.0, 3.676], [1.242, 3.102, 1.838], [3.106, 3.102, 1.838], [3.728, 4.653, 0.919], [0.621, 4.653, 0.919], [1.242, 1.551, 4.594], [3.106, 1.551, 4.594], [3.728, 3.102, 3.676], [0.621, 3.102, 3.676], [6.212, -0.0, 1.838], [8.076, -0.0, 1.838], [8.698, 1.551, 0.919], [5.591, 1.551, 0.919], [6.212, -1.551, 4.594], [8.076, -1.551, 4.594], [8.698, -0.0, 3.676], [5.591, -0.0, 3.676], [6.212, 3.102, 1.838], [8.076, 3.102, 1.838], [8.698, 4.653, 0.919], [5.591, 4.653, 0.919], [6.212, 1.551, 4.594], [8.076, 1.551, 4.594], [8.698, 3.102, 3.676], [5.591, 3.102, 3.676]]}, "structure_after_relaxing": {"cell_A": [[9.94, 0.0, 0.0], [0.0, 6.204, 0.0], [0.0, -3.102, 5.516]], "symbols": ["Al", "N", "Al", "N", "Al", "N", "Al", "N", "Ga", "N", "Ga", "N", "Ga", "N", "Al", "N", "Ga", "N", "Ga", "N", "Ga", "N", "Ga", "N", "Al", "N", "Ga", "N", "Ga", "N", "Al", "N"], "positions_A": [[1.243, 0.005, 1.842], [3.114, 0.034, 1.868], [3.691, 1.55, 0.912], [0.686, 1.52, 0.883], [1.243, -1.555, 4.6], [3.125, -1.557, 4.611], [3.677, -0.006, 3.672], [0.699, -0.035, 3.643], [1.235, 3.1, 1.856], [3.156, 3.068, 1.878], [3.708, 4.654, 0.917], [0.666, 4.685, 0.929], [1.233, 1.56, 4.6], [3.16, 1.558, 4.571], [3.709, 3.11, 3.675], [0.606, 3.142, 3.686], [6.173, 0.01, 1.848], [8.092, 0.004, 1.856], [8.692, 1.555, 0.912], [5.564, 1.587, 0.921], [6.175, -1.551, 4.603], [8.102, -1.584, 4.593], [8.706, -0.007, 3.672], [5.543, -0.003, 3.665], [6.18, 3.094, 1.846], [8.061, 3.093, 1.894], [8.674, 4.644, 0.918], [5.634, 4.62, 0.922], [6.183, 1.553, 4.59], [8.118, 1.578, 4.587], [8.677, 3.104, 3.67], [5.574, 3.106, 3.622]]}}, "superlattice_before_relaxing": {"cell_A": [[9.94, 0.0, 0.0], [0.0, 6.204, 0.0], [0.0, 0.0, 21.779]], "symbols": ["Al", "N", "Al", "N", "Al", "N", "Al", "N", "Al", "N", "Al", "N", "Al", "N", "Al", "N", "Al", "N", "Al", "N", "Al", "N", "Al", "N", "Al", "N", "Al", "N", "Al", "N", "Al", "N", "Al", "N", "Al", "N", "Al", "N", "Al", "N", "Al", "N", "Al", "N", "Al", "N", "Al", "N", "Al", "N", "Al", "N", "Al", "N", "Al", "N", "Al", "N", "Al", "N", "Al", "N", "Al", "N", "Al", "N", "Al", "N", "Al", "N", "Al", "N", "Ga", "N", "Ga", "N", "Ga", "N", "Al", "N", "Ga", "N", "Ga", "N", "Ga", "N", "Ga", "N", "Al", "N", "Ga", "N", "Ga", "N", "Al", "N", "Al", "N", "Al", "N", "Al", "N", "Al", "N", "Ga", "N", "Ga", "N", "Ga", "N", "Al", "N", "Ga", "N", "Ga", "N", "Ga", "N", "Ga", "N", "Al", "N", "Ga", "N", "Ga", "N", "Al", "N"], "positions_A": [[1.226, -0.0, 1.791], [3.123, -0.0, 1.791], [3.711, 1.551, 0.895], [0.638, 1.551, 0.896], [1.226, 4.653, 4.478], [3.123, 4.653, 4.478], [3.711, 0.0, 3.582], [0.638, -0.0, 3.582], [1.226, 3.102, 7.165], [3.123, 3.102, 7.164], [3.711, 4.653, 6.269], [0.638, 4.653, 6.269], [1.226, 1.551, 9.851], [3.123, 1.551, 9.851], [3.711, 3.102, 8.955], [0.638, 3.102, 8.956], [1.226, 3.102, 1.791], [3.123, 3.102, 1.791], [3.711, 4.653, 0.895], [0.638, 4.653, 0.896], [1.226, 1.551, 4.478], [3.123, 1.551, 4.478], [3.711, 3.102, 3.582], [0.638, 3.102, 3.582], [1.226, 0.0, 7.165], [3.123, -0.0, 7.164], [3.711, 1.551, 6.269], [0.638, 1.551, 6.269], [1.226, 4.653, 9.851], [3.123, 4.653, 9.851], [3.711, -0.0, 8.955], [0.638, -0.0, 8.956], [6.196, -0.0, 1.791], [8.093, -0.0, 1.791], [8.681, 1.551, 0.895], [5.608, 1.551, 0.896], [6.196, 4.653, 4.478], [8.093, 4.653, 4.478], [8.681, 0.0, 3.582], [5.608, -0.0, 3.582], [6.196, 3.102, 7.165], [8.093, 3.102, 7.164], [8.681, 4.653, 6.269], [5.608, 4.653, 6.269], [6.196, 1.551, 9.851], [8.093, 1.551, 9.851], [8.681, 3.102, 8.955], [5.608, 3.102, 8.956], [6.196, 3.102, 1.791], [8.093, 3.102, 1.791], [8.681, 4.653, 0.895], [5.608, 4.653, 0.896], [6.196, 1.551, 4.478], [8.093, 1.551, 4.478], [8.681, 3.102, 3.582], [5.608, 3.102, 3.582], [6.196, 0.0, 7.165], [8.093, -0.0, 7.164], [8.681, 1.551, 6.269], [5.608, 1.551, 6.269], [6.196, 4.653, 9.851], [8.093, 4.653, 9.851], [8.681, -0.0, 8.955], [5.608, -0.0, 8.956], [1.243, 0.005, 12.588], [3.114, 0.034, 12.615], [3.691, 1.55, 11.659], [0.686, 1.52, 11.629], [1.243, 4.649, 15.346], [3.125, 4.647, 15.358], [3.677, 6.198, 14.419], [0.699, 6.169, 14.39], [1.235, 3.1, 12.603], [3.156, 3.068, 12.625], [3.708, 4.654, 11.664], [0.666, 4.685, 11.676], [1.233, 1.56, 15.347], [3.16, 1.558, 15.318], [3.709, 3.11, 14.422], [0.606, 3.142, 14.433], [6.173, 0.01, 12.595], [8.092, 0.004, 12.603], [8.692, 1.555, 11.659], [5.564, 1.587, 11.668], [6.175, 4.653, 15.349], [8.102, 4.62, 15.34], [8.706, 6.197, 14.419], [5.543, 6.201, 14.412], [6.18, 3.094, 12.593], [8.061, 3.093, 12.641], [8.674, 4.644, 11.665], [5.634, 4.62, 11.669], [6.183, 1.553, 15.337], [8.118, 1.578, 15.333], [8.677, 3.104, 14.417], [5.574, 3.106, 14.368], [1.243, 3.107, 18.105], [3.114, 3.136, 18.131], [3.691, 4.652, 17.175], [0.686, 4.622, 17.146], [1.243, 1.547, 20.863], [3.125, 1.545, 20.874], [3.677, 3.096, 19.935], [0.699, 3.067, 19.906], [1.235, 6.202, 18.119], [3.156, 6.17, 18.141], [3.708, 1.552, 17.18], [0.666, 1.583, 17.192], [1.233, 4.662, 20.863], [3.16, 4.66, 20.834], [3.709, 0.008, 19.938], [0.606, 0.04, 19.949], [6.173, 3.112, 18.111], [8.092, 3.106, 18.119], [8.692, 4.657, 17.175], [5.564, 4.689, 17.184], [6.175, 1.551, 20.866], [8.102, 1.518, 20.856], [8.706, 3.095, 19.935], [5.543, 3.099, 19.928], [6.18, 6.196, 18.109], [8.061, 6.195, 18.158], [8.674, 1.542, 17.181], [5.634, 1.518, 17.185], [6.183, 4.655, 20.853], [8.118, 4.68, 20.85], [8.677, 0.002, 19.933], [5.574, 0.004, 19.885]]}, "superlattice_after_relaxing": {"cell_A": [[9.94, 0.0, 0.0], [0.0, 6.204, 0.0], [0.0, 0.0, 21.779]], "symbols": ["Al", "N", "Al", "N", "Al", "N", "Al", "N", "Al", "N", "Al", "N", "Al", "N", "Al", "N", "Al", "N", "Al", "N", "Al", "N", "Al", "N", "Al", "N", "Al", "N", "Al", "N", "Al", "N", "Al", "N", "Al", "N", "Al", "N", "Al", "N", "Al", "N", "Al", "N", "Al", "N", "Al", "N", "Al", "N", "Al", "N", "Al", "N", "Al", "N", "Al", "N", "Al", "N", "Al", "N", "Al", "N", "Al", "N", "Al", "N", "Al", "N", "Al", "N", "Ga", "N", "Ga", "N", "Ga", "N", "Al", "N", "Ga", "N", "Ga", "N", "Ga", "N", "Ga", "N", "Al", "N", "Ga", "N", "Ga", "N", "Al", "N", "Al", "N", "Al", "N", "Al", "N", "Al", "N", "Ga", "N", "Ga", "N", "Ga", "N", "Al", "N", "Ga", "N", "Ga", "N", "Ga", "N", "Ga", "N", "Al", "N", "Ga", "N", "Ga", "N", "Al", "N"], "positions_A": [[1.221, 0.005, 1.792], [3.111, -0.0, 1.784], [3.693, 1.549, 0.878], [0.643, 1.553, 0.876], [1.219, 4.653, 4.476], [3.115, 4.653, 4.475], [3.702, 0.0, 3.577], [0.631, 0.003, 3.583], [1.218, 3.101, 7.168], [3.114, 3.099, 7.164], [3.702, 4.653, 6.27], [0.632, 4.653, 6.27], [1.231, 1.549, 9.857], [3.124, 1.552, 9.873], [3.705, 3.097, 8.955], [0.63, 3.099, 8.963], [1.222, 3.097, 1.793], [3.112, 3.101, 1.782], [3.707, 4.654, 0.892], [0.621, 4.651, 0.93], [1.22, 1.551, 4.48], [3.115, 1.551, 4.474], [3.703, 3.101, 3.576], [0.63, 3.099, 3.582], [1.219, 0.002, 7.165], [3.115, 0.003, 7.165], [3.703, 1.551, 6.266], [0.63, 1.552, 6.27], [1.221, 4.656, 9.846], [3.104, 4.653, 9.819], [3.705, 0.006, 8.957], [0.629, 0.005, 8.956], [6.191, 0.003, 1.805], [8.086, 0.003, 1.794], [8.687, 1.547, 0.895], [5.581, 1.548, 0.93], [6.188, 4.653, 4.481], [8.086, 4.652, 4.474], [8.674, 0.001, 3.583], [5.599, 0.001, 3.591], [6.188, 3.102, 7.162], [8.086, 3.102, 7.154], [8.674, 4.653, 6.264], [5.599, 4.654, 6.271], [6.178, 1.556, 9.852], [8.068, 1.554, 9.816], [8.676, 3.1, 8.94], [5.595, 3.102, 8.948], [6.19, 3.098, 1.8], [8.086, 3.098, 1.784], [8.675, 4.656, 0.902], [5.593, 4.655, 0.937], [6.188, 1.551, 4.481], [8.085, 1.551, 4.475], [8.673, 3.101, 3.578], [5.6, 3.101, 3.588], [6.187, 0.001, 7.167], [8.085, 0.001, 7.156], [8.674, 1.551, 6.263], [5.599, 1.551, 6.27], [6.19, 4.649, 9.84], [8.078, 4.651, 9.81], [8.676, 0.003, 8.945], [5.597, 0.001, 8.959], [1.248, -0.0, 12.588], [3.124, 0.034, 12.621], [3.71, 1.552, 11.677], [0.679, 1.518, 11.651], [1.251, 4.648, 15.348], [3.132, 4.647, 15.36], [3.686, 6.197, 14.423], [0.706, 6.165, 14.39], [1.24, 3.106, 12.6], [3.167, 3.069, 12.633], [3.712, 4.653, 11.667], [0.684, 4.688, 11.643], [1.241, 1.559, 15.343], [3.169, 1.557, 15.321], [3.716, 3.11, 14.428], [0.614, 3.144, 14.432], [6.177, 0.005, 12.579], [8.098, 0.001, 12.599], [8.684, 1.562, 11.659], [5.59, 1.59, 11.636], [6.181, 4.652, 15.345], [8.109, 4.622, 15.344], [8.712, 6.197, 14.418], [5.552, 6.2, 14.402], [6.184, 3.098, 12.585], [8.066, 3.1, 12.647], [8.682, 4.643, 11.657], [5.647, 4.615, 11.631], [6.189, 1.552, 15.332], [8.125, 1.579, 15.336], [8.684, 3.106, 14.42], [5.58, 3.106, 14.363], [1.253, 3.107, 18.102], [3.124, 3.139, 18.132], [3.701, 4.652, 17.175], [0.694, 4.621, 17.146], [1.237, 1.547, 20.857], [3.122, 1.543, 20.853], [3.683, 3.1, 19.936], [0.707, 3.069, 19.9], [1.245, 6.199, 18.118], [3.166, 6.166, 18.14], [3.716, 1.551, 17.184], [0.676, 1.582, 17.191], [1.242, 4.658, 20.869], [3.182, 4.659, 20.865], [3.714, 0.001, 19.937], [0.614, 0.033, 19.949], [6.181, 3.111, 18.113], [8.1, 3.107, 18.131], [8.7, 4.657, 17.181], [5.574, 4.688, 17.183], [6.19, 1.545, 20.864], [8.126, 1.516, 20.888], [8.711, 3.1, 19.952], [5.554, 3.099, 19.937], [6.19, 6.194, 18.108], [8.069, 6.195, 18.165], [8.682, 1.544, 17.187], [5.643, 1.517, 17.184], [6.188, 4.658, 20.865], [8.131, 4.685, 20.888], [8.681, -0.0, 19.944], [5.583, 0.001, 19.882]]}, "run_times": ["r²SCAN+rVV10 relaxation of a strained layer in VASP, 2 runs (4 to 32 atoms): 80 to 1,235 s each on 16 vCPUs (AMD EPYC, Intel Xeon).", "r²SCAN and HSE06 levels of a strained layer in VASP, 2 runs (4 to 32 atoms): 66 to 2,254 s each on 16 vCPUs (AMD EPYC, Intel Xeon).", "r²SCAN levels of a strained layer, without and with spin–orbit coupling, in VASP, 2 runs (4 to 32 atoms): 36 to 849 s each on 16 vCPUs (AMD EPYC).", "r²SCAN relaxation of the superlattice in VASP (128 atoms): 851 s on 60 vCPUs (AMD EPYC)."]}